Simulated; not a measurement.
{"formula": "Sr2PtZn3Ge4", "space_group": "P-4m2", "property": "orbital make-up of the electronic states", "method": {"name": "r²SCAN, with Löwdin's projections of the states", "program": "our DFT code", "known_error": "In our tests on 61 crystals, our DFT code and VASP agreed within 0.05 eV on a centre and 1 point on a share nine times in ten, but another choice of orbitals often changes a share by 10 to 60% of itself, and typically moves a centre by 0.1 eV, or by 0.3 for an early metal's d and 0.7 for a metal's p."}, "notes": ["Our DFT code projects the states on free atoms' orbitals, made orthogonal by Löwdin's method, and our own script averages over energy, so counts and shares are approximate.", "A shell's centre is the mean energy of the middle 80% of its filled states, over all its element's atoms, and its marks are the means around their 10% and 90% points. Its count includes its share of the bonds, so a formally empty shell has one too.", "In our tests against measurement (in arXiv:1505.05245 and arXiv:2007.11150), r²SCAN put the d states of Zn and Cd 1.6 to 3.2 eV too high.", "Energies are from the Fermi level, and states are counted down to −12 eV, or −17 for Zn 3d, Ge 4s and Ge 4p. A shell may have gaps between its marks, so its centre is a mean and needn't be a level. Weight in a distant band can pull a mark far out, and the centre too.", "Densities of states are of both spins, and are converged to about 5%, except beside narrow peaks and in dips. Those at the Fermi level are averaged over about 0.1 eV, so beside a steep edge they take in its tail.", "The rest of the states lies in shells that aren't named, such as most elements' outer s, or in no orbital, as between the atoms. Most metals' empty p shells aren't projected on, so their neighbours' counts and shares take in part of that weight.", "The empty d shell of Sr is projected on for the shares, and not for the counts.", "The d shell of Sr is wide enough to take in part of the neighbours' states, so its weight at the Fermi level can be too high.", "These states are calculated without spin–orbit coupling, which would split Pt 5d."], "structure": {"cell": {"a": 4.391, "c": 10.409}, "sites": [["Sr", "2g", 0, 0.5, 0.2477], ["Pt", "1a", 0, 0, 0], ["Zn", "1b", 0.5, 0.5, 0], ["Zn", "2g", 0, 0.5, 0.6322], ["Ge", "1c", 0.5, 0.5, 0.5], ["Ge", "1d", 0, 0, 0.5], ["Ge", "2g", 0, 0.5, 0.8736]], "relaxed_in": "r²SCAN", "starting_structure": "a calculated one from the Alexandria database"}, "values": {"filled_shells": {"Pt 5d": {"electrons_per_atom": 9.1, "centre_eV": -3.36, "lower_mark_eV": -4.9, "upper_mark_eV": -1.4}, "Zn 3d": {"electrons_per_atom": 9.9, "centre_eV": -7.69, "lower_mark_eV": -8.0, "upper_mark_eV": -7.3}, "Ge 4s": {"electrons_per_atom": 1.7, "centre_eV": -8.58, "lower_mark_eV": -10.7, "upper_mark_eV": -3.0}, "Ge 4p": {"electrons_per_atom": 3.5, "centre_eV": -3.0, "lower_mark_eV": -6.6, "upper_mark_eV": -0.6}}, "states_at_the_fermi_level_per_eV_per_atom": 0.3, "mean_states_per_eV_per_atom_in_ranges_from_the_fermi_level": {"−1.5 to 0 eV": 0.4, "−0.3 to 0 eV": 0.4, "0 to 0.3 eV": 0.28, "0 to 1.5 eV": 0.24}, "shares_at_the_fermi_level_percent": {"Ge 4p": 50, "Sr 4d": 19, "Pt 5d": 12, "Ge 4s": 6, "Zn 3d": 1, "the rest": 11}, "states_at_the_fermi_level_per_eV_per_atom_of_its_element": {"Sr 4d": 0.28, "Pt 5d": 0.38, "Zn 3d": 0.014, "Ge 4s": 0.042, "Ge 4p": 0.38}}, "ground_state": {"method": "r²SCAN", "program": "our DFT code", "energy_above_hull_meV_per_atom": 54, "magnetic_order": "none"}, "notes_on_the_results": {"notes": ["Within 1.5 eV of the Fermi level the density of states, per eV and atom and averaged over about 0.1 eV, is highest (0.52) at −0.90 eV. Within 1.5 eV of the Fermi level it is lowest (0.18) at the upper end of that range."]}, "run_times": {"this_property": ["Our DFT code, r²SCAN single point with density of states, 2 runs (10 atoms, 256 k-points, 1,575-point k-mesh for the density of states): 32 to 33 s each on 16 vCPUs (AMD EPYC).", "Of these, the runs added for the analysis of the shells (methods run: r²SCAN) used 8.5 vCPU-minutes.", "Of these, the runs added for the analysis of the Fermi level (methods run: r²SCAN) used 8.8 vCPU-minutes.", "A calculation may also rest on runs that weren't added for it."]}}